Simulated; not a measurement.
{"formula": "BaSiN2", "space_group": "Cmce", "property": "point defect", "of": {"defect": "N vacancy", "site": ["N", "8f", 0, 0.1012, 0.4201]}, "method": {"name": "DD-RSH-CAM supercell at one k-point, with the atoms held where r²SCAN left them after a search in PBEsol, and corrected for its size", "program": "VASP 6.6.1, with our DFT code for the band gap and the permittivities, and pydefect 0.10.1 for the correction", "known_error": "Seven anion vacancies' levels were 0.2 eV from measured ones on average."}, "notes": ["The remaining notes are on the crystal's structure and ground state.", "The gap in r²SCAN is typically 20 to 30% too narrow, by our tests."], "caution": "Some of these results are doubtful; see the notes after them.", "values": {"host_band_gap_eV": 4.79, "stable_charges": [3, 2, 1, 0, -1, -2], "transition_levels": [{"charges": "+3/+2", "above_valence_band_eV": 0.7, "below_conduction_band_eV": 4.09}, {"charges": "+2/+1", "above_valence_band_eV": 1.02, "below_conduction_band_eV": 3.77}, {"charges": "+1/0", "above_valence_band_eV": 3.46, "below_conduction_band_eV": 1.34}, {"charges": "0/-1", "above_valence_band_eV": 3.55, "below_conduction_band_eV": 1.25}, {"charges": "-1/-2", "above_valence_band_eV": 4.59, "below_conduction_band_eV": 0.21}]}, "structure": {"cell": {"a": 5.612, "b": 11.447, "c": 7.594}, "sites": [["Ba", "8f", 0, 0.1639, 0.0639], ["Si", "8f", 0, 0.0487, 0.6402], ["N", "8e", 0.25, 0.4045, 0.25], ["N", "8f", 0, 0.1012, 0.4201]], "relaxed_in": "r²SCAN", "starting_structure": "a measured one from the Crystallography Open Database"}, "ground_state": {"method": "r²SCAN", "program": "our DFT code", "energy_above_hull_meV_per_atom": 0, "magnetic_order": "none"}, "notes_on_the_results": {"notes": ["Charges from +3 to −3 were calculated, in a supercell of 64 atoms whose images lie 9.9 Å apart. There, at one mean-value k-point, away from Γ, VASP relaxed 17 defect structures with PBEsol, and then, with r²SCAN, the best at each charge that the defect held. A relaxation stops, often at its first step in the second functional, once it is predicted to gain under 4 meV more in the first or 8 meV in the second, and that gain is counted. One that runs out of steps may have up to 50 meV left. The size correction (after Kumagai and Oba) uses a static permittivity of 14.2 to 15.8 by axis. Of two sites it is on the one that is lowest at a charge of +3, by 0.29 eV in PBEsol. Its other charges were started only there, and on another site its levels may differ.", "VASP then ran DD-RSH-CAM on seven of the defect's structures and on the perfect cell, with the atoms held. Those are the states that were stable in r²SCAN or might become so, and the hybrid hasn't tested any other charge. The valence-band top is the perfect cell's highest level, moved by r²SCAN's step from its k-point to the true top, and the gap of 4.8 eV is DD-RSH-CAM's by our DFT code. DD-RSH-CAM's share of exact exchange falls from 100% at short range to 20% at long range, which is the inverse of the crystal's electronic permittivity, and is half way between at 0.3 Å.", "As the Fermi level rises through the gap, the defect's charge goes from +3 to +2, then +1, then 0, then −1, then −2. (+3/+2) lies 0.70 eV above the valence-band top and 4.09 eV below the conduction-band bottom. (+2/+1) lies 1.02 eV above the valence-band top and 3.77 eV below the conduction-band bottom. (+1/0) lies 3.46 eV above the valence-band top and 1.34 eV below the conduction-band bottom. (0/−1) lies 3.55 eV above the valence-band top and 1.25 eV below the conduction-band bottom. (−1/−2) lies 4.59 eV above the valence-band top and 0.21 eV below the conduction-band bottom.", "Counting from the valence-band top, the study from r²SCAN's energies, in HSE06's gap of 4.1 eV, has (+3/+2) at 0.22 eV; (+2/+1) at 0.63 eV; (+1/0) at 2.99 eV; (0/−1) at 3.19 eV. That puts (+3/+2) 3.90 eV, (+2/+1) 3.49 eV, (+1/0) 1.13 eV and (0/−1) 0.93 eV below HSE06's conduction-band bottom.", "At a charge of +3, its 2 nearest Si (at first 1.78 Å away) move about 0.3 Å outwards. At a charge of +2, with one unpaired electron and 36% of the atoms' spin on two N, its 2 nearest Si (at first 1.78 Å away) move about 0.15 Å outwards. At a charge of +1, its 2 nearest Si (at first 1.78 Å away) move by under 0.05 Å on average. At a charge of 0, with one unpaired electron and 50% of the atoms' spin on two Si and one Ba, its 2 nearest Si (at first 1.78 Å away) move by under 0.05 Å on average. At a charge of −1, its 2 nearest Si (at first 1.78 Å away) move about 0.05 Å inwards.", "That near the conduction-band bottom, and at so high a charge, (−1/−2) may not lie in the gap at all, given the error of the correction for the cell's size.", "The charge 0 is stable by only 0.04 eV, which is within this method's error, so it may not be stable at all."]}, "run_times": {"this_property": ["Our DFT code, r²SCAN DFPT permittivity and Born charges with their ground state (16 atoms, 45 k-points, further k-points of its own for the field's response): 13 s on 16 vCPUs (AMD EPYC).", "Our DFT code, RPA@r²SCAN dielectric matrix at one q-point with its ground state (16 atoms, 3 k-points, 1,017 empty bands, 150 eV screening cutoff): 18 s on 16 vCPUs (AMD EPYC).", "Our DFT code, DD-RSH-CAM single point (16 atoms, 32 k-points): 37 s on 16 vCPUs (AMD EPYC).", "Our DFT code, DD-RSH-CAM's screened stand-in single point with band energies (16 atoms, 32 k-points, bands at 4 k-points): 79 s on 16 vCPUs (AMD EPYC).", "Our DFT code, r²SCAN single point (16 atoms, 45 k-points): 7 s on 4 vCPUs (AMD EPYC).", "Our DFT code, HSE06 single point with band energies (16 atoms, 32 k-points, bands at 4 k-points): 44 s on 16 vCPUs (AMD EPYC).", "Our DFT code, r²SCAN single point with band energies (16 atoms, 90 k-points, bands at 4 k-points): 12 s on 4 vCPUs (AMD EPYC).", "Our DFT code, r²SCAN DFPT Γ-point phonons, permittivity and Born charges with their ground state (16 atoms, 45 k-points, further k-points of its own for the field's response): 33 s on 16 vCPUs (AMD EPYC).", "pydefect, finite-size charge corrections, 26 runs: 2 to 3 s each on 4 vCPUs, summing to 64 s.", "Its runs, timed or not, include those on the perfect crystal, and the semilocal search for the defect's structures."]}}